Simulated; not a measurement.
{"formula": "Hf2InN", "space_group": "R-3m", "property": "optical response and colour of a metal", "method": {"name": "r²SCAN", "program": "dft", "known_error": "In our tests on 21 metals, its reflectance near 633 nm missed the measured one by 4 percentage points in the median, but by 19 to 28 in copper, TiN and AuAl₂, and in an earlier test by 38 in VN."}, "notes": ["The spectrum is that of independent particles, without local fields or spin–orbit coupling. The free electrons' damping isn't calculated, but taken as 0.1 eV. The transitions between bands are smeared by 0.1 eV, and their lifetimes, which would smooth peaks and dips, are left out.", "A reflectance is a flat surface's at normal incidence, and the colour is that of its mirror reflection in daylight. They and ε are means over polarisations. The film is free-standing and has that mean ε, and the sunlight is AM1.5G. The sphere is far smaller than the wavelength, and a value for a range is a mean over photon energy.", "The lowest plasmon is taken as the first energy at which ε₁ rises through zero with an ε₂ under 2, or under 5 if that zero is sharp. The strongest peak of energy loss can lie far higher. Over 8 eV ε₁ often grazes zero, so the plasmon can be many eV wide, and another zero could have counted. Its energy hasn't been tested against measurement."], "caution": "The crystal's structure or ground state is in some doubt; see the notes after the results.", "values": {"unscreened_plasma_energy_of_free_electrons_eV": 4.3, "least_unscreened_plasma_energy_over_polarisations_eV": 4.11, "polarisation_of_plasmon_and_onset": "none, as they are those of the mean ε", "lowest_plasmon_eV": 15.1, "interband_onset_eV": null, "reflectance_percent": {"450 nm": 52, "550 nm": 56, "633 nm": 56, "650 nm": 56}, "permittivity_at_633_nm": {"ε1": 1.3, "ε2": 25}, "interband_ε2": {"0.5 eV": 27, "0.75 eV": 23, "1 eV": 27, "1.25 eV": 26, "1.5 eV": 25, "2 eV": 24, "3 eV": 15, "5 eV": 5.7}, "colour_CIELAB": {"L*": 79, "a*": -1, "b*": 3, "C*": 3}, "sunlight_absorbed_by_an_opaque_piece_percent": 44, "daylight_through_a_10_nm_film_percent": 20, "width_of_hyperbolic_range_eV": 0.0, "absorption_of_a_small_sphere_in_water_um2_per_um3": {"400 to 700 nm": 13, "700 to 1350 nm": 4.7}, "mean_interband_ε2_from_800_to_2500_nm": 26}, "structure": {"cell": {"a": 3.226, "c": 22.306}, "sites": [["Hf", "6c", 0, 0, 0.2229], ["In", "3a", 0, 0, 0], ["N", "3b", 0, 0, 0.5]], "relaxed_in": "r²SCAN", "starting_structure": "a calculated one from the Alexandria database"}, "ground_state": {"method": "r²SCAN", "program": "dft", "energy_above_hull_meV_per_atom": 43, "magnetic_order": "none"}, "notes_on_the_results": {"notes": ["The free electrons' plasma energy is 4.30 eV (4.4 across c and 4.1 along c). The mean ε₁ first rises through zero at 0.81 eV, but with an ε₂ of 27 that is too damped to count as a plasmon. The lowest zero that is sharp, or has little loss, is the plasmon at 15.10 eV.", "Up to 8 eV, the mean ε₂ of the transitions between bands has local peaks of 27 at 1.1 eV and 7.4 at 7.3 eV. It is already over 1 at 0.3 eV, the lowest energy that is looked at, so no onset is given. A clear window, in which it stays under 1 just above the plasmon, is looked for only where the plasmon lies under 5 eV.", "At 633 nm, by axis, ε is −0.86 + 27i across c and 5.5 + 20i along c. Depending on the polarisation, it reflects 59% across c and 50% along c, a contrast of 9 points.", "The absorption of a small sphere of it in water has no strong, clear peak between 0.5 and 5 eV, but rises to 77 μm² per μm³ by 5 eV. The sphere's plasmon needs ε₁ near −3.5 and a small ε₂.", "From 5.07 eV to 6.19 eV, ε₁ is negative for one polarisation and positive for another, and that is the widest of several such stretches. But to count as hyperbolic it has to be larger in size than ε₂ in both, and no such range is 0.05 eV wide. Within that stretch it comes nearest at 5.56 eV, where ε is −0.98 + 6.0i across c and 2.1 + 6.0i along c.", "The remaining notes are on the crystal's structure and ground state.", "The crystal lies 43 meV per atom above another structure of this formula, one built by analogy with a form of Zr₂InN, in space group P6_3/mmc."]}, "run_times": {"this_property": ["r²SCAN single point with independent-particle optics (4 atoms, 1,024 k-points, 31 empty bands, k·p interpolation between the k-points): 13 min on 4 vCPUs (AMD EPYC)."]}}